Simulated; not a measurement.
{"formula": "Mn5Co", "space_group": "C2/m", "property": "magnetocrystalline anisotropy and orbital moments", "method": {"name": "r²SCAN with spin–orbit coupling, in the projected form, by second variation, summed by tetrahedra, without the spins' canting", "program": "dft", "known_error": "On 20 ferromagnetic metals in our tests, given their measured structures and orders, it had the measured easy direction for 16 and the anisotropy constant within a factor of two for 10, but another order can reverse its sign. r²SCAN has no unique form for spins that can tilt. On 60 random magnets with small cells, in the DFT code but with smearing, older PAW data and coarser k-meshes, the spin–orbit part in its multicollinear form, which we trust less, differed from the projected form's by a median of 21%, and had the other sign for 6."}, "notes": ["These values belong to the calculated collinear order, which may well not be the real one, and another order would have others.", "The anisotropy is for 0 K, and includes the dipolar energy. We haven't tested the orbital moments against measurements.", "The remaining notes are on the crystal's structure and ground state.", "r²SCAN puts the magnetic metals Cr, Fe and Co too low in energy beside many of their compounds, so one that has been made can seem unstable, most of all where that element is among its competing phases.", "r²SCAN can give a metal moments that are too large, or that the real one lacks, and can choose the wrong order.", "r²SCAN's large moments on Mn made several metals' volumes over 5% too large in our tests."], "caution": "Some of these results are doubtful; see the notes after them.", "structure": {"cell": {"a": 9.415, "b": 3.092, "c": 5.926, "beta": 108.18}, "sites": [["Mn", "2a", 0, 0, 0], ["Mn", "4i", 0.3364, 0, 0.1769], ["Mn", "4i", 0.3374, 0, 0.66], ["Co", "2c", 0, 0, 0.5]], "relaxed_in": "r²SCAN", "starting_structure": "a calculated one from the Alexandria database"}, "values": {"anisotropy_constant_MJ_per_m3": 0.23, "anisotropy_energy_meV_per_magnetic_atom": 0.02, "easy_axis": "b", "hard_axis": "[1 0 0.47]", "direction_is_clear_of_the_k_point_error": true, "orbital_moments_μB": {"spins along b": {"Mn3": 0.008, "Mn2": 0.007, "Mn1": 0.007, "Co": 0.055}, "spins along [0.01 0 1]": {"Mn3": 0.008, "Mn2": 0.008, "Mn1": 0.01, "Co": 0.055}}}, "ground_state": {"method": "r²SCAN", "program": "dft", "energy_above_hull_meV_per_atom": 24, "magnetic_order": "antiferromagnetic"}, "notes_on_the_results": {"notes": ["In the calculated order, spins are parallel out to 2.57 Å, and opposed in all of the Mn3–Mn3 pairs at 2.60 Å and in all of the Mn1–Mn2 pairs at 2.62 Å. An element's sites are numbered as they come in the structure. The real crystal's pattern can be another.", "Spin–orbit coupling is added to the collinear state by second variation. In r²SCAN the spin moments within atomic spheres are Mn3 ±3.61, Mn2 ±3.64, Mn1 ±3.70, Co ±1.73 μB. The magnetic atoms are taken to be those of Mn3, Mn2, Mn1 and Co.", "The easiest direction is b. Spins along [0.01 0 1] cost 0.0196 meV per magnetic atom more, and along [1 0 0.47], the hardest, 0.0372. The barrier between the first two is K = 0.229 MJ/m³, to within about 0.008 from the k-points and how they are summed.", "In meV per magnetic atom, the energy along [0.01 0 1] less that along b is made of +0.0036 from spin–orbit coupling in second variation with smearing, +0.0002 from removing the smearing and +0.0158 from the dipolar fields between the atoms (without a sample's shape). Half the change in each element's spin–orbit energy is Mn −0.0134, Co +0.0169. That splits what two elements cause together equally between them, and would add up to the first part if second order were exact.", "Orbital moments are means over a site's atoms, projected on orthogonalised (Löwdin) atomic orbitals, in second variation, and positive where parallel to the atom's spin.", "The elements' parts nearly cancel, so second variation may be far off a self-consistent result.", "The dipolar part is summed over the spin density of the run without spin–orbit coupling. It leaves out each atom's field on itself, taking an atom to be all the points that lie nearest to it. With touching spheres as the atoms, it would be +0.0143 meV per magnetic atom, in place of +0.0158.", "In its projected form, r²SCAN sees the spin density only along the direction that is being tested, so a tilt of the spins away from that direction has no exchange field. Symmetry lets the spins cant when they lie along some of these directions. The projected form leaves out the energy of that canting, which can exceed the whole anisotropy, and reverse its sign.", "The finest k-mesh has 2,240 points. The directions' energies are summed on it by tetrahedra, which have no smearing but converge more slowly with the k-mesh. The density, the spin and orbital moments and the elements' shares have a Gaussian smearing of 0.1 eV. The PAW data and the cutoff, of 561 eV, are the defaults of the DFT code.", "The remaining notes are on the crystal's structure and ground state.", "The crystal's relaxation moved far from the starting structure.", "The crystal's relaxation began in space group Cm with 6 atoms in the primitive cell, and ended within 0.03 Å of the higher symmetry of space group C2/m."]}, "run_times": {"this_property": ["r²SCAN single point (12 atoms, 280 k-points, spin-polarised): 22 s on 8 vCPUs (Intel Xeon).", "NumPy and SciPy, dipolar sum over the spin density: 3 s on 8 vCPUs (Intel Xeon).", "r²SCAN single point with force-theorem magnetic anisotropy, continued from the converged state (12 atoms, 280 k-points, 2,240-point k-mesh for the non-self-consistent bands, spin-polarised): 5.9 min on 8 vCPUs (Intel Xeon).", "Together these used 50 vCPU-minutes."]}}